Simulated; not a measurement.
{"formula": "Rb2Ba(SeO3)2", "space_group": "R-3m", "property": "effective masses", "method": {"name": "r²SCAN+rVV10 without spin–orbit coupling or phonons, as the bare bands' conductivity masses, averaged over each edge's carriers at 300 K", "program": "The DFT code and BoltzTraP2 26.3.1", "known_error": "In our tests against HSE06 with spin–orbit coupling, r²SCAN's mean masses were 8% off for the electrons of 12 semiconductors and 13% off for the holes of nine, which were mostly too light."}, "notes": ["A carrier's mass is the harmonic mean over directions.", "The distance to the next band is the least at one k-point, among the states within 0.1 eV of the edge.", "Coordinates of k are in the reciprocal axes of the conventional cell.", "The remaining notes are on the crystal's structure and ground state.", "The gap in r²SCAN+rVV10 is typically 20 to 30% too narrow, by our tests."], "values": {"electron_mass_mₑ": 1.9, "electron_masses_by_direction_mₑ": {"in the ab plane": 2.4, "along c": 1.3}, "electron_density_of_states_mass_mₑ": 4.3, "effective_density_of_conduction_states_at_300_K_per_cm3": 2.3e+20, "conduction_bottom_at": "zone-boundary point k = (0.5, 0, 0.5)", "distance_to_the_next_conduction_band_eV": 0.44, "hole_mass_mₑ": 2.1, "hole_masses_by_direction_mₑ": {"in the ab plane": 2.9, "along c": 1.4}, "hole_density_of_states_mass_mₑ": 4.1, "effective_density_of_valence_states_at_300_K_per_cm3": 2.1e+20, "valence_top_at": "Γ", "distance_to_the_next_valence_band_eV": 0.41}, "structure": {"cell": {"a": 6.393, "c": 24.996}, "sites": [["Rb", "6c", 0, 0, 0.2816], ["Ba", "3a", 0, 0, 0], ["Se", "6c", 0, 0, 0.4201], ["O", "18h", 0.1374, 0.8626, 0.61]], "relaxed_in": "r²SCAN+rVV10", "starting_structure": "a calculated one from the Alexandria database"}, "ground_state": {"method": "r²SCAN+rVV10", "program": "dft", "energy_above_hull_meV_per_atom": 94, "magnetic_order": "none"}, "run_times": {"this_property": ["r²SCAN+rVV10 single point with band energies (11 atoms, 36 k-points, bands at 28 k-points): 20 s on 4 vCPUs (Intel Xeon).", "r²SCAN+rVV10 single point with band energies, 4 runs (11 atoms, 36 k-points): from 14 s (bands at 320 k-points) to 19 s (bands at 259 k-points) on 16 vCPUs (Intel Xeon), summing to 69 s.", "BoltzTraP2, band interpolation and Boltzmann transport (11 atoms, 4 bands, 427 irreducible k-points): 3 s on 4 vCPUs (Intel Xeon).", "Together these used 20 vCPU-minutes."]}}